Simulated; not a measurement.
{"formula": "Co3Si", "space_group": "Fm-3m", "property": "magnetocrystalline anisotropy and orbital moments", "method": {"name": "r²SCAN with spin–orbit coupling, by second variation with a local stand-in for r²SCAN's exchange–correlation kernel in the spins' response", "program": "dft", "known_error": "We haven't tested its orbital moments against measurements."}, "notes": ["Orbital moments are means over a site's atoms, within atomic spheres, in second variation, and positive where parallel to the atom's spin.", "The finest k-mesh has 1,024 points, with 37 empty bands and a smearing of 0.1 eV.", "An element's sites are numbered as they come in the structure.", "The remaining notes are on the crystal's structure and ground state.", "r²SCAN can give a metal moments that are too large, or that the real one lacks, and can choose the wrong order."], "caution": "The crystal's structure or ground state is in some doubt; see the notes after the results.", "structure": {"cell": {"a": 5.543}, "sites": [["Co", "4a", 0, 0, 0], ["Co", "8c", 0.25, 0.25, 0.25], ["Si", "4b", 0.5, 0.5, 0.5]], "relaxed_in": "r²SCAN", "starting_structure": "a calculated one from the Alexandria database"}, "values": {"anisotropy_constant_MJ_per_m3": null, "spin_magnetisation_T": 1.16, "orbital_moments_μB": {"spins along a": {"Co1": 0.095, "Co2": 0.033}}}, "ground_state": {"method": "r²SCAN", "program": "dft", "energy_above_hull_meV_per_atom": 0, "magnetic_order": "ferromagnetic"}, "notes_on_the_results": {"notes": ["Spin–orbit coupling is added to the collinear state by second variation. In r²SCAN the spin moments within atomic spheres are Co1 1.78, Co2 1.39, Si −0.04 μB.", "The crystal and its order are cubic, so to second order in the coupling no direction is favoured. The fourth-order constant that is left isn't calculated. In a metal it is usually some hundredths of a MJ/m³, but can be much more where an atom has a large orbital moment.", "The remaining notes are on the crystal's structure and ground state.", "The crystal's relaxation moved far from the starting structure.", "The crystal's relaxation began in space group I4/mmm with 4 atoms in the primitive cell, and ended within 0.03 Å of the higher symmetry of space group Fm-3m."]}, "run_times": {"this_property": ["r²SCAN single point with force-theorem magnetic anisotropy (4 atoms, 1,024 k-points, spin-polarised): 11 s on 4 vCPUs (Intel Xeon)."]}}